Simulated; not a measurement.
{"film": "amorphous In–Ga–Zn oxide (In:Ga:Zn = 1:3:6)", "defect": "an added water molecule", "series": "Water molecules in amorphous In–Ga–Zn oxide (In:Ga:Zn = 1:3:6), from site to site", "method": "Plane-wave PAW DFT in our DFT code, at the one k-point (¼, ¼, ¼) and at the film's own fixed lattice. r²SCAN found the structures, with the middle of a smooth cutoff at 330 eV in the searches and then at 540 eV. HSE06, DD-PBE0 and HISS are single points at those structures, at 510 eV. DD-PBE0 has 1/ε∞ = 0.288 of exact exchange, by the film's calculated ε∞, and HISS is a double range-separated hybrid. An even number of electrons was relaxed without spin, and then tested for a lower magnetic state in r²SCAN, but not in the hybrids. \"HSE06, relaxed\" is no single point, but has each structure converged again in HSE06. At each charge DFT relaxed starting structures about the site. Where a first round of those gave a form of the wanted sort, with an even number of electrons, a learned potential proposed more. The lowest form of that sort was taken, which needn't be the lowest in the cell. Where hops were searched, it then settled, step by step, into any lower minimum that it reaches with its charge kept, either over less than 0.2 eV or, if that minimum is no hop away, by a way no higher than its lowest hop. The film wasn't annealed about it. Only the neutral molecule was searched, whole or split into two hydroxyls. For those, each H in turn was also tried on every O within 6 Å of the chosen one, so they needn't be neighbours. The first starts lay within about 3.5 Å of the chosen O, and were followed wherever they relaxed to. No dispersion correction was added, which would lower a molecule's energy in the film. Its turning and rattling are treated as harmonic vibrations, which is crude in a wide void. A formation energy counts from the free molecule at rest. The edges are from a 2×2×2 mesh through Γ. Electrons that spread over more than a quarter of the atoms are the band's, and give no value. Atoms' charges and spins, lengths and harmonic wavenumbers are r²SCAN's, the last with all but the defect's own atoms held. A free energy adds the ideal gases, those atoms' modes and an O₂'s spin states, less the chosen O's three modes for each O of the film that those atoms include or replace, and no other change in the film's vibrations or edges. To see whether the glass itself had relaxed, each of r²SCAN's forms was undone and relaxed, which can miss a gain. A form one hop away wasn't, and may include one. It's the end of a hop that was recorded, and others may end lower. In, Ga and Zn count as bonded to O, F or N within 2.65, 2.35 and 2.5 Å, and to Cl within 0.35 more. Two anions are bonded within 2.1 Å, or 2.3 with Cl. A metal's count of O leaves out an added O₂. Its bond to O is broken or made if it passes that length by 0.15 Å on both sides. Coordinates are in Å from the middle of the defect's anions, or from the O that has most of a lone hole, as are a form's distances to the chosen site and to other forms. The film's change leaves out any atom that is added or taken out, with its bonds.", "film's_making": "The film is modelled by 8 cubic, periodic and stoichiometric cells of 154 atoms, with no surface and no hydrogen of their own. A learned potential cooled each from a melt, at 10 K/ps from 1,900 to 700 K, at no pressure. r²SCAN relaxed the cells to zero pressure, though a cube keeps a shear stress of about 1 GPa, and aged them: it put a vacancy (neutral, and +2) or a proton at each O, or a hydride beside each metal atom, relaxed, undid that and relaxed again, and kept any form that was over 0.04 eV lower with no O–O or metal–metal bond. A wider search can still find lower ones. A sputtered or ALD film isn't made so, and its structure may differ.", "known_errors": "At 30 sites of ten such defects in three compositions, r²SCAN's search was repeated with up to twice the starts and other random shakes. Of their 55 forms, 51 kept their energy within 0.05 eV. The other four differed by 0.3 to 0.5 eV (20 to 35% of r²SCAN's mean gap), two each way, so a search can miss a lower form. In cells four times as large, relaxed again in r²SCAN at the lower cutoff and with no new search, 55 formation energies moved by 0.13 eV, and 39 levels by 0.12 (root mean squares; both about 9% of that gap). Those of charged added O, of two holes and of two trapped electrons moved by up to 0.5. At the same structures, 16 r²SCAN levels differed in VASP by 0.04 eV, and 47 formation energies by 0.08 (root mean squares; 3 and 6% of that gap).", "lab_check": "No energy or level of this defect in an amorphous film was compared with a measurement, so those and their trends with composition are unchecked. In crystals, the enthalpies of making Zn(OH)₂, GaOOH and In(OH)₃ from their metals' oxides and water vapour were compared with measured ones, at 298 K and with r²SCAN's harmonic modes. HSE06's were 20% off (0.14 eV for each H₂O; a root mean square), within our bar of 0.2 eV, DD-PBE0's 19%, HISS's 18% and r²SCAN's 6%. HSE06's changes between metals were off by 97% of the measured changes (0.2 eV), which misses our bar of 50%, mostly as it binds GaOOH's water too weakly. The other hybrids' were about as far off, and r²SCAN's by 25%.", "cell": {"atoms": "In7 Ga21 Zn42 O84", "side_Å": 12.59, "film's_density_g/cm³": 5.44}, "site": "cell 7, site 131, an O that was chosen beside its cell's widest void", "cell's_gap_eV": {"r²SCAN": 1.67, "HSE06": 2.87, "DD-PBE0": 3.94, "HISS": 3.77, "HSE06, relaxed": 2.91}, "charges": [{"charge": "0", "starting_structures": "169", "it_is": "two hydroxyls", "its_anions": [{"atom": "O", "its_metals_(and_how_many_O_each_has)": "Ga at 1.94 Å (4 O), Zn at 1.97 Å (4 O), Zn at 2.25 Å (4 O)", "Bader_charge_e": -1.29}, {"atom": "O", "its_metals_(and_how_many_O_each_has)": "Zn at 1.95 Å (5 O), Zn at 1.97 Å (4 O)", "Bader_charge_e": -1.28}], "hydrogen": [{"nearest_O_Å": 0.966, "next_O_Å": 2.08, "between_those_O_Å": 2.88, "nearest_O's_metals": "Zn at 1.95 Å (5 O), Zn at 1.97 Å (4 O)", "other_H_Å": 2.912, "Bader_charge_e": 0.59}, {"nearest_O_Å": 0.991, "next_O_Å": 1.84, "between_those_O_Å": 2.78, "nearest_O's_metals": "Ga at 1.94 Å (4 O), Zn at 1.97 Å (4 O), Zn at 2.25 Å (4 O)", "other_H_Å": 2.912, "Bader_charge_e": 0.63}], "from_the_chosen_site_Å": 2.84, "film's_change": {"furthest_move": "O by 1.07 Å", "move_over_0.5_Å": "3 O and 2 Zn", "bonds_broken": "3 Zn–O", "bonds_made": "1 Zn–O"}, "atoms_within_3.5_Å_xyz": "H -1.11 -0.54 -0.11; H 1.52 0.68 0.17; O -1.56 -0.37 0.75; O 1.56 0.37 -0.75; O -0.96 -0.92 -1.91; Zn -0.69 -1.21 2.30; Ga -2.41 1.37 0.55; O -1.10 2.60 0.48; O 2.04 0.02 2.07; Ga -1.94 0.59 -2.47; Zn 0.59 -0.85 -3.04; Zn 2.80 -1.12 -1.11; O 0.15 -2.82 1.84; Zn 2.00 1.48 -2.30; O -3.13 0.88 -1.09", "its_own_atoms'_wavenumbers_cm⁻¹": [3721, 3244, 1162, 861, 750, 626, 527, 417, 405, 371, 242, 184], "formation_energy_eV": {"r²SCAN": -0.94, "HSE06": -0.6, "DD-PBE0": -0.61, "HISS": -0.65, "HSE06, relaxed": -0.6}, "to_add_for_a_free_energy_eV": {"against": "0.01 bar of H₂O", "100 °C": 0.83}, "lowest_form_of_the_other_sort": {"it_is": "a whole molecule", "its_anions": [{"atom": "O", "its_metals_(and_how_many_O_each_has)": "Zn at 2.23 Å (4 O), Zn at 2.40 Å (5 O)", "Bader_charge_e": -1.28}], "hydrogen": [{"nearest_O_Å": 0.985, "next_O_Å": 1.89, "between_those_O_Å": 2.79, "nearest_O's_metals": "Zn at 2.23 Å (4 O), Zn at 2.40 Å (5 O)", "other_H_Å": 1.607, "Bader_charge_e": 0.63}, {"nearest_O_Å": 1.003, "next_O_Å": 1.66, "between_those_O_Å": 2.63, "nearest_O's_metals": "Zn at 2.23 Å (4 O), Zn at 2.40 Å (5 O)", "other_H_Å": 1.607, "Bader_charge_e": 0.64}], "from_the_chosen_site_Å": 2.66, "film's_change": {"furthest_move": "O by 0.68 Å", "move_over_0.5_Å": "2 O and 1 Zn", "bonds_broken": "2 Zn–O"}, "its_own_atoms'_wavenumbers_cm⁻¹": [3365, 2980, 1622, 900, 809, 745, 277, 221, 186], "formation_energy_eV": {"r²SCAN": -0.92, "HSE06": -0.6, "DD-PBE0": -0.61, "HISS": -0.64, "HSE06, relaxed": -0.61}, "to_add_for_a_free_energy_eV": {"against": "0.01 bar of H₂O", "100 °C": 0.83}}}], "two_hydroxyls_over_the_whole_molecule_eV": {"r²SCAN": -0.02, "HSE06": 0.01, "DD-PBE0": 0.0, "HISS": -0.01, "HSE06, relaxed": 0.0}, "note_on_the_runs": "A run of rough relaxations has up to four, with the time of all and the steps of the longest.", "run_times": ["rough r²SCAN relaxations of a search, in our DFT code, 45 runs (154 to 157 atoms): 261 to 2,061 s each on 4 vCPUs (AMD EPYC, Intel Xeon).", "relaxations with a learned potential, and not DFT (157 atoms): 7 s on one shared H100.", "r²SCAN relaxation and single point, in our DFT code, 4 runs (154 to 157 atoms): 125 to 340 s each on 8 vCPUs (AMD EPYC, Intel Xeon).", "single points in HSE06, DD-PBE0, HISS, with the search for lower states, in our DFT code, 2 runs (157 atoms): 48 to 66 s each on one H100.", "HSE06 relaxation and single point, in our DFT code, 2 runs (157 atoms): 34 to 57 s each on one H100.", "r²SCAN force constants by finite differences, in our DFT code, 3 runs (154 to 157 atoms): 387 to 624 s each on 8 vCPUs (AMD EPYC, Intel Xeon).", "the molecule H₂O in each method, with its modes, in our DFT code (3 atoms): 207 s on 8 vCPUs (AMD EPYC 9755).", "rough r²SCAN relaxations of a search, in our DFT code (154 atoms): 41 s on 8 vCPUs (AMD EPYC).", "r²SCAN relaxation and single point, in our DFT code (154 atoms): 21 s on one H200.", "single points in HSE06, DD-PBE0, HISS, with the search for lower states, in our DFT code (154 atoms): 49 s on one H200.", "HSE06 relaxation and single point, in our DFT code (154 atoms): 24 s on one H200.", "single points in r²SCAN, HSE06, DD-PBE0, HISS, with the search for lower states, in our DFT code (154 atoms): 91 s on one H200.", "single points in HSE06, with the search for lower states, in our DFT code (154 atoms): 38 s on one H200."]}